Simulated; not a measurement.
{"formula": "LuYO3", "space_group": "P6_3/mmc", "property": "band gap", "method": {"name": "HSE06, without phonons or spin–orbit coupling, but for the values that name the coupling", "program": "dft"}, "caution": "The crystal's structure or ground state is in some doubt; see the notes after the results.", "values": {"band_gap_eV": 4.81, "gap_type": "direct", "valence_top_at": "Γ", "conduction_bottom_at": "Γ", "least_direct_gap_eV": 4.81, "band_gap_with_spin_orbit_eV": 4.72}, "structure": {"cell": {"a": 3.648, "c": 12.694}, "sites": [["Lu", "2c", "1/3", "2/3", 0.25], ["Y", "2a", 0, 0, 0], ["O", "2b", 0, 0, 0.25], ["O", "4f", "1/3", "2/3", 0.0782]], "relaxed_in": "r²SCAN", "starting_structure": "a calculated one from the Materials Project"}, "ground_state": {"method": "r²SCAN", "program": "dft", "energy_above_hull_meV_per_atom": 75, "band_gap_eV": 3.66, "magnetic_order": "none"}, "notes_on_the_results": {"notes": ["The gap with spin–orbit coupling is HSE06's, less the 0.09 eV that the coupling takes from the gap in r²SCAN on this structure.", "The remaining notes are on the crystal's structure and ground state.", "Another structure of this formula, one built by analogy with a form of TmYO₃, in space group C2, lies 73 meV per atom below the crystal."], "on_the_method": {"known_error": "In our tests on crystals other than halides to which it gave 4 to 6 eV, HSE06 missed 14 measured band gaps by 0.4 eV on average, nearly always too narrow, and 28 edges of absorption by as much, either way."}}, "run_times": {"this_property": ["HSE06 single point with band energies (10 atoms, 50 k-points, bands at 3 k-points): 8 s on 16 vCPUs (AMD EPYC).", "r²SCAN+SOC single point with band energies (10 atoms, 98 k-points, with a search for the band edges over many further k-points): 7 s on 16 vCPUs (AMD EPYC).", "Together these used 4.0 vCPU-minutes.", "Of these, the runs added for a study of the band edges with spin–orbit coupling (methods run: r²SCAN+SOC) used 1.9 vCPU-minutes.", "A calculation may also rest on runs that weren't added for it."]}}